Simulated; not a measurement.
{"formula": "NaPrTe2", "space_group": "Fd-3m", "property": "point defect", "of": {"defect": "V on Pr's site"}, "method": {"name": "HSE06 supercell at one k-point, with the atoms held where r²SCAN+rVV10 left them after a search in PBEsol, and corrected for its size", "program": "VASP 6.6.1, with our DFT code for the band gap and the permittivities, and pydefect 0.10.1 for the correction", "known_error": "Twelve levels of V to Ni in five semiconductors, none an oxide or halide, lay 0.2 eV too near the valence band on average and up to 0.75."}, "notes": ["Charges from +2 to −2 were calculated, in a supercell of 64 atoms whose images lie 12.9 Å apart. There, at one mean-value k-point, away from Γ, VASP relaxed 28 defect structures with PBEsol, and then, with r²SCAN+rVV10, the best at each charge that the defect held. A relaxation stops, often at its first step in the second functional, once it is predicted to gain under 4 meV more in the first or 8 meV in the second, and that gain is counted. One that runs out of steps may have up to 50 meV left. The size correction (after Kumagai and Oba) uses a static permittivity of 15.7.", "Where V has a partly filled d or f shell, its levels are less sure, since its structures and spins come from semilocal functionals, and a hybrid too can misplace such a shell.", "Only the nearest neighbours are listed, so longer bonds may be left out.", "The remaining notes are on the crystal's structure and ground state.", "Pr is calculated as trivalent, with its 4f electrons held in the core, so their moment and levels are left out. Its PAW file is pslibrary's, regenerated with an added f projector that was set by agreement with VASP.", "The gap in r²SCAN+rVV10 is typically 20 to 30% too narrow, by our tests.", "With spin–orbit coupling a gap in r²SCAN+rVV10 is usually too narrow, so it needn't be nearer the real one than the gap without.", "The ground state's values with spin–orbit coupling are our DFT code's without it, plus the changes that VASP finds in r²SCAN, since our DFT code can't add it with our PAW files that hold 4f electrons in the core."], "caution": "The crystal's structure or ground state is in some doubt; see the notes after the results.", "structure": {"origin_choice": 2, "cell": {"a": 12.869}, "sites": [["Na", "16c", 0, 0, 0], ["Pr", "16d", 0.5, 0.5, 0.5], ["Te", "32e", 0.2516, 0.2516, 0.2516]], "relaxed_in": "r²SCAN+rVV10", "starting_structure": "a measured one from the Crystallography Open Database"}, "values": {"host_band_gap_eV": 1.62, "stable_charges": [0, -1], "transition_levels": [{"charges": "0/-1", "above_valence_band_eV": 0.67, "below_conduction_band_eV": 0.96}]}, "ground_state": {"method": "r²SCAN+rVV10", "program": "our DFT code", "energy_above_hull_meV_per_atom": 0, "magnetic_order_without_4f_moments": "none"}, "notes_on_the_results": {"notes": ["VASP then ran HSE06 on five of the defect's structures and on the perfect cell, with the atoms held. Those are the states that were stable in r²SCAN or might become so, with any other spin that lay lowest in PBEsol but that neither of the two could hold, and the hybrid hasn't tested any other charge. The valence-band top is the perfect cell's highest level, moved by r²SCAN's step from its k-point to the true top, and the gap of 1.6 eV is HSE06's by our DFT code. These values leave out spin–orbit coupling, which narrows the ground state's gap by 0.29 eV. The 4f electrons of Pr are held in the core, so any band edge, level or trapping that they would bring is left out.", "As the Fermi level rises through the gap, the defect's charge goes from 0 to −1. (0/−1) lies 0.67 eV above the valence-band top and 0.96 eV below the conduction-band bottom. No positive state was found to be stable in the gap (though the crossing (+1/0) lies only 0.15 eV inside the valence band).", "Counting from the valence-band top, the study from r²SCAN+rVV10's energies, in the same gap, has (+1/0) at 0.10 eV; (0/−1) at 0.79 eV.", "At a charge of 0, with two unpaired electrons and 90% of the atoms' spin on one V, it has 6 Te at 2.90 to 2.94 Å, where Pr had 6 Te at 3.20 Å. At a charge of −1, with three unpaired electrons and 96% of the atoms' spin on one V, it has 6 Te at 3.01 Å, where Pr had 6 Te at 3.20 Å.", "In HSE06 some of the charge is in a band at a charge of −2, so that state is left out.", "The remaining notes are on the crystal's structure and ground state.", "The ground state's band edges weren't searched for again with spin–orbit coupling, so its gap with that may be too wide."]}, "run_times": {"this_property": ["Our DFT code, r²SCAN single point, 2 runs (16 atoms): 5 s (16 k-points) and 10 s (4×4×4 k-mesh) on 4 vCPUs.", "Our DFT code, r²SCAN single point with band energies, 3 runs (16 atoms): from 9 s (16 k-points, bands at 2 k-points) to 35 s (16 k-points, bands at 22 k-points) on 4 vCPUs (Intel Xeon), summing to 59 s.", "Our DFT code, HSE06 single point (16 atoms, 3×3×3 k-mesh): 66 s on 16 vCPUs (Intel Xeon).", "Our DFT code, r²SCAN DFPT Γ-point phonons, permittivity and Born charges with their ground state (16 atoms, 4×4×4 k-mesh, 6×6×6 k-mesh for the field's response in a reduced basis): 2.1 min on one H100 GPU.", "pydefect, finite-size charge corrections, 31 runs: 2 to 3 s each on 4 vCPUs, summing to 70 s.", "Its runs, timed or not, include those on the perfect crystal, and the semilocal search for the defect's structures."]}}